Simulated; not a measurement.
{"formula": "Zr3AlN", "space_group": "Cmcm", "property": "dilute substitutional solute", "of": {"solute": "Fe"}, "method": {"name": "r²SCAN supercell, relaxed in a fixed cell and corrected for its strain", "program": "dft", "known_error": "In pure non-magnetic metals, plain r²SCAN missed 22 measured heats of solution by 0.13 eV on average and up to 0.5, 32 changes of volume by 0.6 Å³ and up to 3.8, with transition metals' the worst, and 18 bindings with a vacancy by 0.07 eV and up to 0.2, and all three heats at saturation were 0.3 to 0.7 eV too high; no compound was checked."}, "notes": ["One atom of Fe took the place of one of Al or Zr or N in a supercell of 60 atoms that repeats every 10.1 Å, and the atoms were relaxed in the fixed cell. Each of four unlike sites was calculated.", "An element's sites are numbered in the order in which the structure lists them."], "values": {"replaces": "Al", "heat_of_solution_from_its_element_eV": 0.24, "chemical_potential_of_the_replaced_atom_for_that_heat_from_its_element_eV": -1.34, "heat_of_solution_at_saturation_eV": 0.54, "change_of_volume_Å3_per_solute_atom": -3.2, "solute_moment_μB": 2.8}, "structure": {"cell": {"a": 3.37, "b": 11.54, "c": 8.996}, "sites": [["Zr", "4c", 0, 0.0451, 0.25], ["Zr", "8f", 0, 0.3733, 0.0422], ["Al", "4c", 0, 0.7474, 0.25], ["N", "4a", 0, 0, 0]], "relaxed_in": "r²SCAN", "starting_structure": "a calculated one from the Materials Project"}, "ground_state": {"method": "r²SCAN", "program": "dft", "energy_above_hull_meV_per_atom": 0, "magnetic_order": "none"}, "notes_on_the_results": {"notes": ["Its heat of solution on Al is 0.24 eV, counted from ferromagnetic bcc Fe (space group Im-3m). That is for the growth of the host that favours the solute most, with a chemical potential, counted from the element at 0 K, of −1.34 eV for Al, in equilibrium with elemental Zr and solid Zr₂N from the Materials Project. The heat would be 2.01 eV on Zr2, 2.06 eV on N and 2.13 eV on Zr1, in the growth that favours each. So those differences needn't be site preferences. The Fe prefers the site of Al to that of N by 1.92 eV where the host is grown poorest in Al, the site of Al to that of Zr2 by 1.13 eV where it is poorest in Zr, and the site of Al to that of N by 1.72 eV where it is poorest in N. At saturation the heat on Al is 0.54 eV, with chemical potentials, counted from the elements at 0 K, of −0.30 eV for Fe and −1.33 eV for Al, in equilibrium with solid Zr₂N from the Materials Project, solid ZrFe₂ from the Materials Project and solid Zr₄N from Alexandria. That heat depends on how stable solid Zr₄N really is, for which only a predicted structure was used. The higher the heat at saturation, the less dissolves. r²SCAN puts the magnetic metal Fe too low in energy beside many of its compounds, so a heat that is counted from it may be some tenths of an eV too high, above all where the solute loses its moment.", "With the Fe on Al, relaxing moves the nearest atoms: 9 Zr by between 0.07 Å inwards and 0.03 Å outwards; 2 Al by 0.01 Å outwards. The Fe ends 0.07 Å off the site, and as nearest neighbours has 9 Zr at 2.78 to 3.54 Å and 2 Al at 3.38 Å. By the cell's stress and the host's bulk modulus, each atom of Fe would shrink the crystal by 3.2 Å³, or 18% of a mean atom's volume. The Fe has a moment of 2.80 μB. A real solute's may fluctuate or be screened, which this calculation can't show, and its size and heat depend on it. The cell has a net moment of 2.29 μB, along the solute's.", "On Zr2 the Fe would change the volume by −7.9 Å³, has a moment of 2.98 μB, and has 2 N at 2.23 Å. On N it would change the volume by +13.4 Å³, has next to no moment, and has 6 Zr at 2.38 to 2.45 Å. On Zr1 it would change the volume by −5.9 Å³, has a moment of 3.10 μB, and has 2 N at 2.32 Å and 2 Al at 2.76 Å.", "No site between the atoms was calculated. Each cell was relaxed again after the Fe had been pushed 0.3 Å off its place, so that no symmetry could hold it. That gained no more than 0.02 eV. A lower form may still have been missed. Zero-point motion and the entropy of vibrations are left out."]}, "run_times": {"this_property": ["Choice of a supercell: 2 s on 16 vCPUs (Intel Xeon).", "r²SCAN single point, 3 runs (10 atoms, 864 k-points): 15 to 42 s each on 4 vCPUs (AMD EPYC), summing to 99 s.", "r²SCAN relaxation in a fixed cell, 17 runs (60 atoms, 16 k-points): from 24 s (4 steps) to 2.4 min (spin-polarised, 5 steps) on 16 vCPUs, summing to 20 min.", "r²SCAN single point, 8 runs (60 atoms): from 39 s (16 k-points, spin-polarised) to 4.5 min (144 k-points, spin-polarised) on 16 vCPUs, summing to 17 min.", "Together these used 10 vCPU-hours.", "Its runs, timed or not, include those on the perfect crystal, but not any shared ones behind its elements' energies and its competing phases."]}}